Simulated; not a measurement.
{"formula": "Ba2CdUS6", "space_group": "C2/m", "property": "Bader charges", "method": {"name": "r²SCAN+rVV10, with Bader's analysis of the density", "program": "our DFT code", "known_error": "In our tests on over 100 crystals, our DFT code's and VASP's mean charges of an element differed by 0.01 e in the median, and by about 0.3 e at most, in perchlorates, where our DFT code's match a calculation with all the electrons."}, "notes": ["A Bader charge is not an oxidation state: in a salt it's usually smaller, and in an alloy it also counts how the atoms share the space.", "Our own script averages the atoms' charges, and gives any maximum of the density on a bond between two like atoms of a non-metal or metalloid to those atoms.", "The values leave out spin–orbit coupling.", "The remaining notes are on the crystal's structure and ground state.", "With spin–orbit coupling a gap in r²SCAN+rVV10 is usually too narrow, so it needn't be nearer the real one than the gap without."], "caution": "The crystal's structure or ground state is in some doubt; see the notes after the results.", "values": {"mean_charges_e": {"Ba": 1.55, "Cd": 1.03, "U": 2.16, "S": -1.05}, "mean_basin_volumes_Å3": {"Ba": 27.6, "Cd": 15.8, "U": 16.9, "S": 28.8}}, "structure": {"cell": {"a": 12.416, "b": 7.07, "c": 7.351, "beta": 126.12}, "sites": [["Ba", "4i", 0.2537, 0, 0.7465], ["Cd", "2a", 0, 0, 0], ["U", "2d", 0, 0.5, 0.5], ["S", "4i", 0.2552, 0, 0.1733], ["S", "8j", 0.0447, 0.2524, 0.3035]], "relaxed_in": "r²SCAN+rVV10", "starting_structure": "a calculated one from the Alexandria database"}, "ground_state": {"method": "r²SCAN+rVV10", "program": "our DFT code", "energy_above_hull_meV_per_atom": 17, "magnetic_order": "none"}, "notes_on_the_results": {"notes": ["The remaining notes are on the crystal's structure and ground state.", "At its size, the gap in r²SCAN+rVV10 is typically 20 to 40% too narrow, by our tests, and can be under half the real one."]}, "run_times": {"this_property": ["Our DFT code, r²SCAN+rVV10 single point with Bader charges (10 atoms, 144 k-points): 63 s on 4 vCPUs (Intel Xeon)."]}}